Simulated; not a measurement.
{"formula": "LiTiO(PO4)", "space_group": "Pnma", "property": "effective masses", "method": {"name": "r²SCAN without spin–orbit coupling or phonons, as the bare bands' conductivity masses, averaged over each edge's carriers at 300 K", "program": "The DFT code and BoltzTraP2 26.3.1"}, "notes": ["A carrier's mass is the harmonic mean over directions.", "The distance to the next band is the least at one k-point, among the states within 0.1 eV of the edge.", "Coordinates of k are in the reciprocal axes of the conventional cell.", "The remaining notes are on the crystal's structure and ground state.", "In a wide-gap oxide of Ti, V, Nb, Ta, Mo or W, the gap in r²SCAN is typically 0 to 15% below the measured edge of absorption, by our tests."], "caution": "Some of these results are doubtful; see the notes after them.", "structure": {"cell": {"a": 7.377, "b": 6.385, "c": 7.244}, "sites": [["Li", "4a", 0, 0, 0], ["Ti", "4c", 0.1654, 0.25, 0.2796], ["P", "4c", 0.374, 0.25, 0.8714], ["O", "4c", 0.0489, 0.25, 0.5141], ["O", "4c", 0.206, 0.25, 0.9984], ["O", "4c", 0.3889, 0.25, 0.3456], ["O", "8d", 0.1282, 0.5563, 0.2464]], "relaxed_in": "r²SCAN", "starting_structure": "a measured one from the Crystallography Open Database"}, "values": {"electron_mass_mₑ": 14, "electron_masses_by_direction_mₑ": {"along b": 8.9, "along c": 18, "along a": 19}, "electron_density_of_states_mass_mₑ": 14, "effective_density_of_conduction_states_at_300_K_per_cm3": 1.4e+21, "conduction_bottom_at": "Γ", "distance_to_the_next_conduction_band_eV": 0.0, "hole_mass_mₑ": 2.9, "hole_masses_by_direction_mₑ": {"along b": 1.6, "along c": 3.9, "along a": 6.0}, "hole_density_of_states_mass_mₑ": 5.2, "effective_density_of_valence_states_at_300_K_per_cm3": 2.9e+20, "valence_top_at": "zone-boundary point k = (0, 0, 0.5)", "distance_to_the_next_valence_band_eV": 0.0}, "ground_state": {"method": "r²SCAN", "program": "dft", "energy_above_hull_meV_per_atom": 0, "magnetic_order": "none"}, "notes_on_the_results": {"notes": ["Two bands meet at the valence top."], "on_the_method": {"known_error": "We have no test on bands as narrow as its electrons', whose masses depend strongly on the functional, and whose real carriers often hop as small polarons, while in our tests the holes' masses of nine semiconductors were 13% off HSE06's."}}, "run_times": {"this_property": ["r²SCAN single point with band energies, 5 runs (32 atoms, 36 k-points): from 9 s (bands at 39 k-points) to 29 s (bands at 320 k-points) on 16 vCPUs (AMD EPYC), summing to 1.8 min.", "r²SCAN single point with band energies (32 atoms, 36 k-points, bands at 2 k-points): 17 s on 4 vCPUs (AMD EPYC).", "BoltzTraP2, band interpolation and Boltzmann transport (32 atoms, 12 bands, 474 irreducible k-points): 5 s on 4 vCPUs (Intel Xeon).", "Together these used 30 vCPU-minutes."]}}